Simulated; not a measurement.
{"formula": "CoP2", "space_group": "P2_1/c", "property": "point defect", "of": {"defect": "O on P's site", "site": ["P", "4e", 0.3424, 0.6262, 0.1327]}, "method": {"name": "HSE06 supercell at one k-point, with the atoms held where r²SCAN left them after a search in PBEsol, and corrected for its size", "program": "VASP 6.6.1, with our DFT code for the band gap and the permittivities, our DFT code for the step to the valence-band top, and pydefect 0.10.1 for the correction", "known_error": "Twenty donors' levels were 0.13 eV from measured ones on average, but the eight deeper than 0.1 eV were 0.3 off and the worst 1.2. Any check of this hybrid's levels against measurement, here or in the notes, used r²SCAN's step from the supercell's highest filled level to the valence-band top. None was repeated with the hybrid's own step, which is used here. That step is calculated in our DFT code, and is taken to be the same in VASP."}, "notes": ["Only the nearest neighbours are listed, so longer bonds may be left out.", "HSE06 may make the gap of a non-magnetic compound of Co far too wide, as it does pyrite's by over 1 eV, so levels may lie nearer one edge or both than is given."], "caution": "Some of these results are doubtful; see the notes after them.", "structure": {"cell": {"a": 5.519, "b": 5.523, "c": 5.586, "beta": 114.34}, "sites": [["Co", "4e", 0.2279, 0.0019, 0.2123], ["P", "4e", 0.1607, 0.1279, 0.8187], ["P", "4e", 0.3424, 0.6262, 0.1327]], "relaxed_in": "r²SCAN", "starting_structure": "a measured one from the Crystallography Open Database"}, "values": {"host_band_gap_eV": 0.77, "stable_charges": [1, 0], "further_charges_may_be_stable": true, "transition_levels": [{"charges": "+1/0", "above_valence_band_eV": 0.22, "below_conduction_band_eV": 0.55}]}, "ground_state": {"method": "r²SCAN", "program": "our DFT code", "energy_above_hull_meV_per_atom": 0, "magnetic_order": "none"}, "notes_on_the_results": {"notes": ["Charges from +1 to −1 were calculated, in a supercell of 72 atoms whose images lie 10.2 Å apart. There, at one mean-value k-point, away from Γ, VASP relaxed 13 defect structures with PBEsol, and then, with r²SCAN, the best at each charge that the defect held. A relaxation stops, often at its first step in the second functional, once it is predicted to gain under 4 meV more in the first or 8 meV in the second, and that gain is counted. One that runs out of steps may have up to 50 meV left. The size correction (after Kumagai and Oba) uses a static permittivity of 27 to 34 by axis. Of two sites it is on the one that is lowest at a charge of +1, by 0.10 eV in PBEsol. Its other charges were started only there, and on another site its levels may differ.", "VASP then ran HSE06 on two of the defect's structures and on the perfect cell, with the atoms held. Those are the states that were stable in r²SCAN or might become so, and the hybrid hasn't tested any other charge. The valence-band top is the perfect cell's highest level, moved by HSE06's own step from its k-point to the true top, and the gap of 0.8 eV is HSE06's by our DFT code. The step from the perfect cell's highest filled level to the valence-band top is 0.25 eV, by two HSE06 runs in our DFT code on r²SCAN's structures: the perfect supercell at its one k-point, and the crystal's own cell on a k-mesh. Having only one k-point shifts that level, usually downwards through the exact exchange, and counting the step from it cancels that error.", "As the Fermi level rises through the gap, the defect's charge goes from +1 to 0. (+1/0) lies 0.22 eV above the valence-band top and 0.55 eV below the conduction-band bottom. No negative state was found to be stable in the gap.", "Counting from the valence-band top, the study from r²SCAN's energies, in the same gap, has (+1/0) at 0.54 eV.", "At a charge of +1, it has 1 P at 1.66 Å and 3 Co at 2.35 to 2.42 Å, where P had 1 P at 2.22 Å and 3 Co at 2.27 Å, and lies 0.4 Å off the site. At a charge of 0, with one unpaired electron and 59% of the atoms' spin on one Co, it has 1 P at 1.63 Å and 2 Co at 2.25 to 2.41 Å, where P had 1 P at 2.22 Å and 3 Co at 2.27 Å (of which 1 Co is now 2.63 Å away), and lies 0.4 Å off the site.", "At a charge of −1 the extra electrons spread widely from each of the search's usual starting structures that settled in PBEsol, whose conduction band lies too low. So four distorted starting structures were relaxed again at a k-point where that band lies 0.16 eV higher. The lowest structure that kept those electrons localised gave no such state back at the usual k-point, with its atoms held. A DX centre isn't ruled out.", "The remaining notes are on the crystal's structure and ground state.", "Learned potentials relaxed some other structures of this formula and put them higher, and DFT didn't calculate them, so one may still be lower.", "At its size, the gap in r²SCAN is typically 20 to 40% too narrow, by our tests, and can be under half the real one."]}, "run_times": {"this_property": ["Our DFT code, r²SCAN single point (12 atoms, 60 k-points): 7 s on 4 vCPUs (AMD EPYC).", "Our DFT code, HSE06 single point with band energies (12 atoms, 90 k-points, bands at 9 k-points): 2.9 min on 16 vCPUs (AMD EPYC).", "Our DFT code, r²SCAN single point with band energies (12 atoms, 144 k-points, bands at 4 k-points): 14 s on 4 vCPUs (AMD EPYC).", "Our DFT code, r²SCAN DFPT Γ-point phonons, permittivity and Born charges with their ground state (12 atoms, 252 k-points, further k-points of its own for the field's response): 74 s on 16 vCPUs (AMD EPYC).", "pydefect, finite-size charge corrections, 15 runs: 2 to 3 s each on 4 vCPUs, summing to 32 s.", "Our DFT code, HSE06 single point of the perfect supercell for the step to the valence-band top (72 atoms, 1 k-point): 46 s on 16 vCPUs (Intel Xeon).", "Our DFT code, HSE06 single point with band edges for the step to the valence-band top (12 atoms, 125 k-points): 39 s on 16 vCPUs (Intel Xeon).", "Its runs, timed or not, include those on the perfect crystal, and the semilocal search for the defect's structures."]}}